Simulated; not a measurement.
{"formula": "FeSeO4·H2O", "space_group": "C2/c", "property": "orbital make-up of the electronic states", "method": {"name": "r²SCAN+U (U = 2.5 eV on Fe), with Löwdin's projections of the states", "program": "our DFT code", "known_error": "In our tests on eleven compounds of Cr to Ni, VASP's U, which acts on other orbitals than our DFT code's, gave the d states 1 to 9 points more of the valence edge, in one made the lowest empty state another band's, and moved the d states' centre up by up to 0.4 eV and the anion's p down by up to 0.6 in the five where those were compared, while another choice of orbitals often changes a share by 10 to 60% of itself."}, "notes": ["Our DFT code projects the states on free atoms' orbitals, made orthogonal by Löwdin's method, and our own script averages over energy, so counts and shares are approximate.", "A shell's centre is the mean energy of the middle 80% of its filled states, over all its element's atoms, and its marks are the means around their 10% and 90% points. Its count includes its share of the bonds, so a formally empty shell has one too.", "What a shell has below the lowest energy that is counted, as in the 2s bands of N, O and F, is left out, so its count can be short.", "Energies are from the valence-band top, and states are counted down to −12 eV. A shell may have gaps between its marks, so its centre is a mean and needn't be a level. Weight in a distant band can pull a mark far out, and the centre too.", "The U lowers the filled states of the shell that it acts on and raises the empty ones, so these figures depend on its size.", "The shares of the highest filled and the lowest empty state are means over any states that are degenerate with them. Those within 0.3 eV can differ, since a flatter band nearby can outweigh that state.", "These states are calculated without spin–orbit coupling, which would split Se 4p.", "The remaining notes are on the crystal's structure and ground state.", "In our tests on oxides, the gap in r²SCAN with a U missed measured ones by 0.5 eV on average, and was about as often too wide as too narrow.", "r²SCAN+U can choose the wrong magnetic order, or give one to a crystal that really has none."], "caution": "Some of these results are doubtful; see the notes after them.", "structure": {"cell": {"a": 7.143, "b": 8.027, "c": 7.725, "beta": 116.26}, "sites": [["Fe", "4c", 0.25, 0.25, 0], ["H", "8f", 0.0804, 0.0414, 0.7044], ["Se", "4e", 0, 0.4135, 0.25], ["O", "4e", 0, 0.8863, 0.25], ["O", "8f", -0.0091, 0.2993, 0.4218], ["O", "8f", 0.2107, 0.4659, 0.8422]], "relaxed_in": "r²SCAN+U (U = 2.5 eV on Fe)", "starting_structure": "a calculated one from the Open Quantum Materials Database"}, "values": {"filled_shells": {"Fe 3d": {"electrons_per_atom": 6.2, "centre_eV": -3.12, "lower_mark_eV": -6.0, "upper_mark_eV": -0.2}, "H 1s": {"electrons_per_atom": 0.3, "centre_eV": -8.83, "lower_mark_eV": -9.7, "upper_mark_eV": -5.8}, "Se 4p": {"electrons_per_atom": 1.4, "centre_eV": -7.21, "lower_mark_eV": -8.0, "upper_mark_eV": -4.4}, "O 2p": {"electrons_per_atom": 5.0, "centre_eV": -4.51, "lower_mark_eV": -8.4, "upper_mark_eV": -2.2}}, "shares_within_0.3_eV_of_the_valence_band_top_percent": {"Fe 3d": 93, "O 2p": 5, "the rest": 2}, "shares_within_0.3_eV_of_the_conduction_band_bottom_percent": {"O 2p": 27, "H 1s": 7, "Fe 3d": 4, "the rest": 63}, "shares_of_the_highest_filled_state_percent": {"Fe 3d": 94, "O 2p": 4, "the rest": 1}, "shares_of_the_lowest_empty_state_percent": {"O 2p": 24, "H 1s": 7, "Fe 3d": 3, "the rest": 66}}, "ground_state": {"method": "r²SCAN+U", "program": "our DFT code", "energy_above_hull_meV_per_atom": 40, "magnetic_order": "antiferromagnetic"}, "notes_on_the_results": {"notes": ["The rest of the states lies in shells that aren't named, such as most elements' outer s, or in no orbital, as between the atoms. At the conduction-band bottom it is so large that the named shells are a poor description. Most metals' empty p shells aren't projected on, so their neighbours' counts and shares take in part of that weight.", "The remaining notes are on the crystal's structure and ground state.", "The electrons with a U may settle in several states, and this is the lowest that a search found in this cell."]}, "run_times": {"this_property": ["Our DFT code, r²SCAN+U single point with density of states (36 atoms, 48 k-points, 504-point k-mesh for the density of states, spin-polarised): 2.1 min on 16 vCPUs (Intel Xeon)."]}}